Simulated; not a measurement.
{"material": "amorphous La₀.₉Si₀.₁O₁.₁₃N₀.₂₈ on GaN", "family": "amorphous insulators on GaN and silicon carbide", "design": {"channel": "GaN", "host": "La", "guest": "Si", "share": 0.1, "nitrogen": 0.2}, "what": "one periodic stack of amorphous La₀.₉Si₀.₁O₁.₁₃N₀.₂₈ and GaN(0001), with two interfaces", "formula": "Ga120La37H18N133O53Si4", "method": "Quenched from the melt with the learned potential PET-MAD, and partly relaxed in r²SCAN with the channel's inner planes held. The barriers use this stack's line-up, HSE06 edges for the channel, and dielectric-dependent PBE0 edges for the vibrating glass. The channel is two mirrored halves, whose backs are capped with hydrogen and face each other across a gap.", "check_against_measurements": {"summary": "Barriers for holes were compared with 18 photoemission values from three groups, mostly of simple oxides on GaN. A change of insulator within one group's values was 0.63 eV off, against 1.03 eV for predicting no change, but among the metal oxides alone it was hardly better than predicting no change. Barriers for electrons failed the same check (1.6 eV off, no better than no change), and oxynitrides, the interface's own dipole and the other properties are unchecked.", "properties": {"barrier for holes": {"bar": "missed, with an error in a change of 0.63 eV, where 0.5 was allowed and predicting no change gives 1.03", "least_change_taken_as_resolved": "0.65 eV"}}, "failed": {"barrier for electrons": "an error in a change of 1.63 eV, against a bar of 0.50 and 1.60 for predicting no change"}}, "known_limit": "Against 12 measured cases on GaN and SiC, ten of this method's conduction edges were within about 0.8 eV, as often high as low. MgO's was about 3 eV too low, and that of an oxide of Al and Ti 1.5 eV too high. So a change in the barrier for electrons between insulators was no better than predicting none.", "caveats": ["By our own rule, a cell is partly crystallised if its cations' strongest Bragg peak is over half a perfect crystal's. Glassy ones have 0.15 to 0.4 of it, and some lie between.", "The hybrid's gaps of these glasses can miss those of real films by about 2 eV either way. Silica's is 9.9 eV against a measured 8.9 (Afanas'ev and Stesmans, 2000), and MgO's barriers on GaN are 2.3 eV for holes and 0.1 for electrons, against a measured 1.2 and 2.8 (Supardan and colleagues, 2019)."], "against_photoemission": "This very pair wasn't compared. In the check's La₂O₃ on GaN, the barrier for holes is 0.97 eV below one group's measured value. Nitrogen moves the valence edge, and this design may miss by another amount.", "quench_ps": 13.8, "partly_crystallised": false, "strongest_bragg_peak_of_the_cations": 0.381, "barriers_ev": {"electrons": 0.719, "holes": -0.175}, "r2scan_gap_at_one_k_point_ev": 1.313, "largest_force_left_ev_angstrom": 0.27, "structure_from_learned_potential": {"lattice_angstrom": [[9.567, 5.524, 0.0], [-9.567, 5.524, 0.0], [0.0, 0.0, 48.455]], "sites_fractional": [["Ga", 0.0092, 0.5018, 0.5817], ["Ga", 0.189, 0.8428, 0.5799], ["Ga", 0.9891, 0.9783, 0.5791], ["Ga", 0.179, 0.3307, 0.5779], ["Ga", 0.3532, 0.6709, 0.5774], ["Ga", 0.3304, 0.1897, 0.5802], ["Ga", 0.4948, 0.5099, 0.5795], ["Ga", 0.6451, 0.8109, 0.5757], ["Ga", 0.51, 0.0054, 0.5813], ["Ga", 0.6688, 0.3362, 0.5806], ["Ga", 0.8275, 0.6566, 0.5772], ["Ga", 0.8459, 0.1648, 0.5823], ["N", 0.1784, 0.6691, 0.5677], ["N", 0.3456, 0.0193, 0.5683], ["N", 0.1514, 0.15, 0.5647], ["N", 0.3308, 0.4988, 0.5627], ["N", 0.4996, 0.8437, 0.5629], ["N", 0.5062, 0.3429, 0.5672], ["N", 0.6693, 0.6608, 0.5631], ["N", 0.8234, 0.9856, 0.5675], ["N", 0.6777, 0.1727, 0.5686], ["N", 0.8387, 0.4955, 0.5666], ["N", 0.0054, 0.8208, 0.5669], ["N", 0.0085, 0.334, 0.5675], ["Ga", 0.1679, 0.6665, 0.5263], ["Ga", 0.3359, 0.0034, 0.5266], ["Ga", 0.1648, 0.1644, 0.525], ["Ga", 0.333, 0.4999, 0.5238], ["Ga", 0.4994, 0.835, 0.5239], ["Ga", 0.5013, 0.3349, 0.5261], ["Ga", 0.6668, 0.6654, 0.5239], ["Ga", 0.8322, 0.9988, 0.5261], ["Ga", 0.6683, 0.1673, 0.5269], ["Ga", 0.834, 0.4987, 0.5259], ["Ga", 0.0011, 0.8318, 0.5258], ["Ga", 0.0012, 0.3337, 0.5265], ["N", 0.0, 0.5, 0.5122], ["N", 0.1667, 0.8333, 0.5122], ["N", 0.0, 0.0, 0.5122], ["N", 0.1667, 0.3333, 0.5122], ["N", 0.3333, 0.6667, 0.5122], ["N", 0.3333, 0.1667, 0.5122], ["N", 0.5, 0.5, 0.5122], ["N", 0.6667, 0.8333, 0.5122], ["N", 0.5, 0.0, 0.5122], ["N", 0.6667, 0.3333, 0.5122], ["N", 0.8333, 0.6667, 0.5122], ["N", 0.8333, 0.1667, 0.5122], ["Ga", 0.0, 0.5, 0.4718], ["Ga", 0.1667, 0.8333, 0.4718], ["Ga", 0.0, 0.0, 0.4718], ["Ga", 0.1667, 0.3333, 0.4718], ["Ga", 0.3333, 0.6667, 0.4718], ["Ga", 0.3333, 0.1667, 0.4718], ["Ga", 0.5, 0.5, 0.4718], ["Ga", 0.6667, 0.8333, 0.4718], ["Ga", 0.5, 0.0, 0.4718], ["Ga", 0.6667, 0.3333, 0.4718], ["Ga", 0.8333, 0.6667, 0.4718], ["Ga", 0.8333, 0.1667, 0.4718], ["N", 0.1667, 0.6667, 0.4586], ["N", 0.3333, 1.0, 0.4586], ["N", 0.1667, 0.1667, 0.4586], ["N", 0.3333, 0.5, 0.4586], ["N", 0.5, 0.8333, 0.4586], ["N", 0.5, 0.3333, 0.4586], ["N", 0.6667, 0.6667, 0.4586], ["N", 0.8333, 1.0, 0.4586], ["N", 0.6667, 0.1667, 0.4586], ["N", 0.8333, 0.5, 0.4586], ["N", 0.0, 0.8333, 0.4586], ["N", 1.0, 0.3333, 0.4586], ["Ga", 0.1667, 0.6667, 0.4182], ["Ga", 0.3333, 1.0, 0.4182], ["Ga", 0.1667, 0.1667, 0.4182], ["Ga", 0.3333, 0.5, 0.4182], ["Ga", 0.5, 0.8333, 0.4182], ["Ga", 0.5, 0.3333, 0.4182], ["Ga", 0.6667, 0.6667, 0.4182], ["Ga", 0.8333, 1.0, 0.4182], ["Ga", 0.6667, 0.1667, 0.4182], ["Ga", 0.8333, 0.5, 0.4182], ["Ga", 0.0, 0.8333, 0.4182], ["Ga", 1.0, 0.3333, 0.4182], ["N", 0.0, 0.5, 0.405], ["N", 0.1667, 0.8333, 0.405], ["N", 0.0, 0.0, 0.405], ["N", 0.1667, 0.3333, 0.405], ["N", 0.3333, 0.6667, 0.405], ["N", 0.3333, 0.1667, 0.405], ["N", 0.5, 0.5, 0.405], ["N", 0.6667, 0.8333, 0.405], ["N", 0.5, 0.0, 0.405], ["N", 0.6667, 0.3333, 0.405], ["N", 0.8333, 0.6667, 0.405], ["N", 0.8333, 0.1667, 0.405], ["Ga", 0.0, 0.5, 0.3646], ["Ga", 0.1667, 0.8333, 0.3646], ["Ga", 0.0, 0.0, 0.3646], ["Ga", 0.1667, 0.3333, 0.3646], ["Ga", 0.3333, 0.6667, 0.3646], ["Ga", 0.3333, 0.1667, 0.3646], ["Ga", 0.5, 0.5, 0.3646], ["Ga", 0.6667, 0.8333, 0.3646], ["Ga", 0.5, 0.0, 0.3646], ["Ga", 0.6667, 0.3333, 0.3646], ["Ga", 0.8333, 0.6667, 0.3646], ["Ga", 0.8333, 0.1667, 0.3646], ["N", 0.1667, 0.6667, 0.3514], ["N", 0.3333, 1.0, 0.3514], ["N", 0.1667, 0.1667, 0.3514], ["N", 0.3333, 0.5, 0.3514], ["N", 0.5, 0.8333, 0.3514], ["N", 0.5, 0.3333, 0.3514], ["N", 0.6667, 0.6667, 0.3514], ["N", 0.8333, 1.0, 0.3514], ["N", 0.6667, 0.1667, 0.3514], ["N", 0.8333, 0.5, 0.3514], ["N", 0.0, 0.8333, 0.3514], ["N", 1.0, 0.3333, 0.3514], ["H", 0.3333, 1.0, 0.3304], ["H", 0.1667, 0.1667, 0.3304], ["H", 0.3333, 0.5, 0.3304], ["H", 0.5, 0.8333, 0.3304], ["H", 0.6667, 0.6667, 0.3304], ["H", 0.6667, 0.1667, 0.3304], ["H", 0.8333, 0.5, 0.3304], ["H", 0.0, 0.8333, 0.3304], ["H", 1.0, 0.3333, 0.3304], ["Ga", 0.9915, 0.4946, 0.9987], ["Ga", 0.1688, 0.8427, 0.9939], ["Ga", 0.0199, 0.0031, 0.0021], ["Ga", 0.1727, 0.3392, 0.9998], ["Ga", 0.3288, 0.6683, 0.0085], ["Ga", 0.3068, 0.1462, 0.9997], ["Ga", 0.5004, 0.5018, 0.0023], ["Ga", 0.6593, 0.8309, 0.9945], ["Ga", 0.4969, 0.0036, 0.9971], ["Ga", 0.6617, 0.3241, 0.0101], ["Ga", 0.8319, 0.6694, 0.9991], ["Ga", 0.8404, 0.1591, 0.9986], ["N", 0.1579, 0.6641, 0.0121], ["N", 0.3336, 0.9962, 0.0133], ["N", 0.1677, 0.1779, 0.0165], ["N", 0.3367, 0.5045, 0.0154], ["N", 0.4983, 0.8379, 0.0124], ["N", 0.4897, 0.3223, 0.0119], ["N", 0.6663, 0.6697, 0.0127], ["N", 0.8373, 0.9911, 0.0116], ["N", 0.6704, 0.16, 0.0127], ["N", 0.8262, 0.4979, 0.0136], ["N", 0.9995, 0.8244, 0.0135], ["N", 0.0001, 0.3327, 0.0123], ["Ga", 0.163, 0.6674, 0.0534], ["Ga", 0.3328, 0.9982, 0.053], ["Ga", 0.1666, 0.168, 0.0552], ["Ga", 0.3328, 0.4987, 0.0552], ["Ga", 0.5028, 0.8362, 0.0535], ["Ga", 0.4953, 0.3313, 0.0543], ["Ga", 0.6681, 0.6691, 0.0529], ["Ga", 0.834, 0.9977, 0.0524], ["Ga", 0.6673, 0.1619, 0.0543], ["Ga", 0.8355, 0.5032, 0.0544], ["Ga", 0.0008, 0.8321, 0.0533], ["Ga", 0.0003, 0.3329, 0.0528], ["N", 0.0, 0.5, 0.0668], ["N", 0.1667, 0.8333, 0.0668], ["N", 0.0, 0.0, 0.0668], ["N", 0.1667, 0.3333, 0.0668], ["N", 0.3333, 0.6667, 0.0668], ["N", 0.3333, 0.1667, 0.0668], ["N", 0.5, 0.5, 0.0668], ["N", 0.6667, 0.8333, 0.0668], ["N", 0.5, 0.0, 0.0668], ["N", 0.6667, 0.3333, 0.0668], ["N", 0.8333, 0.6667, 0.0668], ["N", 0.8333, 0.1667, 0.0668], ["Ga", 0.0, 0.5, 0.1072], ["Ga", 0.1667, 0.8333, 0.1072], ["Ga", 0.0, 0.0, 0.1072], ["Ga", 0.1667, 0.3333, 0.1072], ["Ga", 0.3333, 0.6667, 0.1072], ["Ga", 0.3333, 0.1667, 0.1072], ["Ga", 0.5, 0.5, 0.1072], ["Ga", 0.6667, 0.8333, 0.1072], ["Ga", 0.5, 0.0, 0.1072], ["Ga", 0.6667, 0.3333, 0.1072], ["Ga", 0.8333, 0.6667, 0.1072], ["Ga", 0.8333, 0.1667, 0.1072], ["N", 0.1667, 0.6667, 0.1204], ["N", 0.3333, 1.0, 0.1204], ["N", 0.1667, 0.1667, 0.1204], ["N", 0.3333, 0.5, 0.1204], ["N", 0.5, 0.8333, 0.1204], ["N", 0.5, 0.3333, 0.1204], ["N", 0.6667, 0.6667, 0.1204], ["N", 0.8333, 1.0, 0.1204], ["N", 0.6667, 0.1667, 0.1204], ["N", 0.8333, 0.5, 0.1204], ["N", 0.0, 0.8333, 0.1204], ["N", 1.0, 0.3333, 0.1204], ["Ga", 0.1667, 0.6667, 0.1608], ["Ga", 0.3333, 1.0, 0.1608], ["Ga", 0.1667, 0.1667, 0.1608], ["Ga", 0.3333, 0.5, 0.1608], ["Ga", 0.5, 0.8333, 0.1608], ["Ga", 0.5, 0.3333, 0.1608], ["Ga", 0.6667, 0.6667, 0.1608], ["Ga", 0.8333, 1.0, 0.1608], ["Ga", 0.6667, 0.1667, 0.1608], ["Ga", 0.8333, 0.5, 0.1608], ["Ga", 0.0, 0.8333, 0.1608], ["Ga", 1.0, 0.3333, 0.1608], ["N", 0.0, 0.5, 0.174], ["N", 0.1667, 0.8333, 0.174], ["N", 0.0, 0.0, 0.174], ["N", 0.1667, 0.3333, 0.174], ["N", 0.3333, 0.6667, 0.174], ["N", 0.3333, 0.1667, 0.174], ["N", 0.5, 0.5, 0.174], ["N", 0.6667, 0.8333, 0.174], ["N", 0.5, 0.0, 0.174], ["N", 0.6667, 0.3333, 0.174], ["N", 0.8333, 0.6667, 0.174], ["N", 0.8333, 0.1667, 0.174], ["Ga", 0.0, 0.5, 0.2144], ["Ga", 0.1667, 0.8333, 0.2144], ["Ga", 0.0, 0.0, 0.2144], ["Ga", 0.1667, 0.3333, 0.2144], ["Ga", 0.3333, 0.6667, 0.2144], ["Ga", 0.3333, 0.1667, 0.2144], ["Ga", 0.5, 0.5, 0.2144], ["Ga", 0.6667, 0.8333, 0.2144], ["Ga", 0.5, 0.0, 0.2144], ["Ga", 0.6667, 0.3333, 0.2144], ["Ga", 0.8333, 0.6667, 0.2144], ["Ga", 0.8333, 0.1667, 0.2144], ["N", 0.1667, 0.6667, 0.2276], ["N", 0.3333, 1.0, 0.2276], ["N", 0.1667, 0.1667, 0.2276], ["N", 0.3333, 0.5, 0.2276], ["N", 0.5, 0.8333, 0.2276], ["N", 0.5, 0.3333, 0.2276], ["N", 0.6667, 0.6667, 0.2276], ["N", 0.8333, 1.0, 0.2276], ["N", 0.6667, 0.1667, 0.2276], ["N", 0.8333, 0.5, 0.2276], ["N", 0.0, 0.8333, 0.2276], ["N", 1.0, 0.3333, 0.2276], ["H", 0.3333, 1.0, 0.2487], ["H", 0.1667, 0.1667, 0.2487], ["H", 0.3333, 0.5, 0.2487], ["H", 0.5, 0.8333, 0.2487], ["H", 0.6667, 0.6667, 0.2487], ["H", 0.6667, 0.1667, 0.2487], ["H", 0.8333, 0.5, 0.2487], ["H", 0.0, 0.8333, 0.2487], ["H", 1.0, 0.3333, 0.2487], ["O", 0.685, 0.0628, 0.6692], ["La", 0.3962, 0.9123, 0.6559], ["La", 0.9031, 0.9244, 0.941], ["La", 0.3859, 0.529, 0.6401], ["O", 0.022, 0.632, 0.7966], ["La", 0.7229, 0.9306, 0.6369], ["O", 0.3402, 0.93, 0.839], ["O", 0.0391, 0.2865, 0.7907], ["O", 0.78, 0.6287, 0.616], ["O", 0.8663, 0.7384, 0.8293], ["Si", 0.9164, 0.9019, 0.8193], ["O", 0.5899, 0.9198, 0.8045], ["N", 0.2961, 0.318, 0.6089], ["O", 0.8189, 0.5234, 0.6624], ["La", 0.7646, 0.477, 0.8119], ["O", 0.4882, 0.1971, 0.877], ["O", 0.0138, 0.1125, 0.7288], ["N", 0.2142, 0.1993, 0.6784], ["La", 0.6264, 0.7712, 0.7765], ["La", 0.3978, 0.0443, 0.7477], ["O", 0.1699, 0.5519, 0.7302], ["O", 0.9452, 0.537, 0.8582], ["O", 0.8014, 0.8993, 0.8993], ["O", 0.8688, 0.4556, 0.7507], ["La", 0.0875, 0.9631, 0.706], ["O", 0.0531, 0.1355, 0.9197], ["La", 0.7948, 0.1284, 0.8024], ["La", 0.9398, 0.7355, 0.765], ["O", 0.065, 0.8713, 0.9127], ["O", 0.2099, 0.7903, 0.9578], ["O", 0.3816, 0.4977, 0.9189], ["N", 0.2606, 0.6215, 0.8304], ["La", 0.1498, 0.5218, 0.7821], ["O", 0.5815, 0.4268, 0.84], ["O", 0.7357, 0.1691, 0.751], ["O", 0.4159, 0.9374, 0.7103], ["La", 0.2842, 0.0248, 0.9339], ["La", 0.157, 0.3274, 0.7102], ["O", 0.9357, 0.2613, 0.8811], ["N", 0.2422, 0.3271, 0.8595], ["Si", 0.3624, 0.4011, 0.9464], ["La", 0.3857, 0.4699, 0.8235], ["O", 0.6165, 0.2921, 0.7757], ["La", 0.7518, 0.3285, 0.8768], ["La", 0.1194, 0.1164, 0.7758], ["O", 0.13, 0.7774, 0.6785], ["N", 0.8871, 0.1571, 0.6207], ["La", 0.8359, 0.3016, 0.6467], ["La", 0.7438, 0.7122, 0.8731], ["La", 0.4817, 0.409, 0.7575], ["La", 0.6996, 0.6812, 0.6966], ["La", 0.6791, 0.4215, 0.9459], ["Si", 0.7196, 0.3093, 0.7491], ["La", 0.4436, 0.162, 0.8311], ["La", 0.0996, 0.1539, 0.6357], ["La", 0.6522, 0.0278, 0.9297], ["O", 0.8541, 0.1354, 0.9612], ["La", 0.1114, 0.7561, 0.8364], ["N", 0.1537, 0.9346, 0.7517], ["La", 0.3991, 0.7131, 0.7149], ["N", 0.5689, 0.5012, 0.6561], ["O", 0.4286, 0.7304, 0.6671], ["O", 0.6634, 0.3533, 0.6212], ["O", 0.0864, 0.9853, 0.8253], ["O", 0.8403, 0.9621, 0.8398], ["O", 0.7064, 0.5117, 0.9032], ["O", 0.2306, 0.8555, 0.6182], ["N", 0.5068, 0.6769, 0.6048], ["O", 0.5074, 0.4944, 0.9644], ["O", 0.7015, 0.2383, 0.8293], ["La", 0.4711, 0.8249, 0.8492], ["O", 0.6278, 0.3081, 0.7223], ["O", 0.7464, 0.2818, 0.9229], ["O", 0.5422, 0.9806, 0.6181], ["N", 0.8827, 0.9182, 0.7858], ["O", 0.3348, 0.2026, 0.7321], ["O", 0.8383, 0.903, 0.6789], ["O", 0.9793, 0.9365, 0.6175], ["O", 0.9444, 0.4697, 0.962], ["O", 0.8404, 0.6675, 0.9604], ["O", 0.9759, 0.3447, 0.6876], ["La", 0.4525, 0.2998, 0.6881], ["O", 0.8996, 0.7142, 0.7177], ["La", 0.017, 0.6579, 0.9294], ["La", 0.3795, 0.6983, 0.936], ["N", 0.2171, 0.3731, 0.9624], ["O", 0.5282, 0.6434, 0.858], ["O", 0.3887, 0.5532, 0.7747], ["O", 0.1486, 0.5627, 0.9131], ["La", 0.1355, 0.4745, 0.8685], ["La", 0.0253, 0.1073, 0.8742], ["La", 0.0145, 0.7325, 0.6365], ["O", 0.4926, 0.0481, 0.96], ["O", 0.3988, 0.2816, 0.934], ["O", 0.3506, 0.265, 0.7952], ["N", 0.1552, 0.0169, 0.9724], ["La", 0.7735, 0.0447, 0.7117], ["O", 0.6867, 0.5885, 0.7787], ["Si", 0.6979, 0.4989, 0.6382], ["O", 0.4612, 0.8519, 0.9016], ["La", 0.4447, 0.3813, 0.8857], ["La", 0.9869, 0.5567, 0.7049], ["La", 0.0132, 0.3181, 0.9342], ["N", 0.6267, 0.8405, 0.9569], ["N", 0.6339, 0.8101, 0.7283], ["O", 0.432, 0.4834, 0.7098], ["O", 0.0025, 0.5144, 0.6198]]}, "structure_after_r2scan": {"lattice_angstrom": [[9.567, 5.524, 0.0], [-9.567, 5.524, 0.0], [0.0, 0.0, 48.455]], "sites_fractional": [["Ga", 0.006, 0.5025, 0.5812], ["Ga", 0.1852, 0.8434, 0.58], ["Ga", 0.988, 0.9788, 0.5789], ["Ga", 0.1777, 0.3329, 0.5771], ["Ga", 0.3513, 0.6738, 0.5775], ["Ga", 0.3282, 0.1901, 0.5801], ["Ga", 0.4881, 0.5069, 0.5803], ["Ga", 0.6429, 0.811, 0.5758], ["Ga", 0.5059, 0.0066, 0.5805], ["Ga", 0.6647, 0.3377, 0.58], ["Ga", 0.8238, 0.6572, 0.577], ["Ga", 0.8413, 0.1645, 0.5821], ["N", 0.1763, 0.6705, 0.5676], ["N", 0.3418, 0.0189, 0.5679], ["N", 0.1499, 0.1513, 0.5646], ["N", 0.3295, 0.502, 0.5625], ["N", 0.4987, 0.8453, 0.5626], ["N", 0.5025, 0.3425, 0.5665], ["N", 0.6642, 0.6592, 0.5633], ["N", 0.8221, 0.9859, 0.5674], ["N", 0.6747, 0.1741, 0.5681], ["N", 0.8355, 0.4964, 0.5662], ["N", 0.0023, 0.8206, 0.5666], ["N", 0.0059, 0.3343, 0.5673], ["Ga", 0.168, 0.6668, 0.5265], ["Ga", 0.3354, 0.0034, 0.5266], ["Ga", 0.1647, 0.1643, 0.5249], ["Ga", 0.3333, 0.5004, 0.5238], ["Ga", 0.4993, 0.8351, 0.5239], ["Ga", 0.5007, 0.335, 0.526], ["Ga", 0.6661, 0.6652, 0.5242], ["Ga", 0.8318, 0.9986, 0.5263], ["Ga", 0.668, 0.1677, 0.5268], ["Ga", 0.8336, 0.4989, 0.5258], ["Ga", 0.0008, 0.8316, 0.5258], ["Ga", 0.0009, 0.3337, 0.5265], ["N", 0.0, 0.5, 0.5122], ["N", 0.1667, 0.8333, 0.5122], ["N", 0.0, 0.0, 0.5122], ["N", 0.1667, 0.3333, 0.5122], ["N", 0.3333, 0.6667, 0.5122], ["N", 0.3333, 0.1667, 0.5122], ["N", 0.5, 0.5, 0.5122], ["N", 0.6667, 0.8333, 0.5122], ["N", 0.5, 0.0, 0.5122], ["N", 0.6667, 0.3333, 0.5122], ["N", 0.8333, 0.6667, 0.5122], ["N", 0.8333, 0.1667, 0.5122], ["Ga", 0.0, 0.5, 0.4718], ["Ga", 0.1667, 0.8333, 0.4718], ["Ga", 0.0, 0.0, 0.4718], ["Ga", 0.1667, 0.3333, 0.4718], ["Ga", 0.3333, 0.6667, 0.4718], ["Ga", 0.3333, 0.1667, 0.4718], ["Ga", 0.5, 0.5, 0.4718], ["Ga", 0.6667, 0.8333, 0.4718], ["Ga", 0.5, 0.0, 0.4718], ["Ga", 0.6667, 0.3333, 0.4718], ["Ga", 0.8333, 0.6667, 0.4718], ["Ga", 0.8333, 0.1667, 0.4718], ["N", 0.1667, 0.6667, 0.4586], ["N", 0.3333, 1.0, 0.4586], ["N", 0.1667, 0.1667, 0.4586], ["N", 0.3333, 0.5, 0.4586], ["N", 0.5, 0.8333, 0.4586], ["N", 0.5, 0.3333, 0.4586], ["N", 0.6667, 0.6667, 0.4586], ["N", 0.8333, 1.0, 0.4586], ["N", 0.6667, 0.1667, 0.4586], ["N", 0.8333, 0.5, 0.4586], ["N", 0.0, 0.8333, 0.4586], ["N", 1.0, 0.3333, 0.4586], ["Ga", 0.1667, 0.6667, 0.4182], ["Ga", 0.3333, 1.0, 0.4182], ["Ga", 0.1667, 0.1667, 0.4182], ["Ga", 0.3333, 0.5, 0.4182], ["Ga", 0.5, 0.8333, 0.4182], ["Ga", 0.5, 0.3333, 0.4182], ["Ga", 0.6667, 0.6667, 0.4182], ["Ga", 0.8333, 1.0, 0.4182], ["Ga", 0.6667, 0.1667, 0.4182], ["Ga", 0.8333, 0.5, 0.4182], ["Ga", 0.0, 0.8333, 0.4182], ["Ga", 1.0, 0.3333, 0.4182], ["N", 0.0, 0.5, 0.405], ["N", 0.1667, 0.8333, 0.405], ["N", 0.0, 0.0, 0.405], ["N", 0.1667, 0.3333, 0.405], ["N", 0.3333, 0.6667, 0.405], ["N", 0.3333, 0.1667, 0.405], ["N", 0.5, 0.5, 0.405], ["N", 0.6667, 0.8333, 0.405], ["N", 0.5, 0.0, 0.405], ["N", 0.6667, 0.3333, 0.405], ["N", 0.8333, 0.6667, 0.405], ["N", 0.8333, 0.1667, 0.405], ["Ga", 0.0, 0.5, 0.3646], ["Ga", 0.1667, 0.8333, 0.3646], ["Ga", 0.0, 0.0, 0.3646], ["Ga", 0.1667, 0.3333, 0.3646], ["Ga", 0.3333, 0.6667, 0.3646], ["Ga", 0.3333, 0.1667, 0.3646], ["Ga", 0.5, 0.5, 0.3646], ["Ga", 0.6667, 0.8333, 0.3646], ["Ga", 0.5, 0.0, 0.3646], ["Ga", 0.6667, 0.3333, 0.3646], ["Ga", 0.8333, 0.6667, 0.3646], ["Ga", 0.8333, 0.1667, 0.3646], ["N", 0.1667, 0.6667, 0.3514], ["N", 0.3333, 1.0, 0.3514], ["N", 0.1667, 0.1667, 0.3514], ["N", 0.3333, 0.5, 0.3514], ["N", 0.5, 0.8333, 0.3514], ["N", 0.5, 0.3333, 0.3514], ["N", 0.6667, 0.6667, 0.3514], ["N", 0.8333, 1.0, 0.3514], ["N", 0.6667, 0.1667, 0.3514], ["N", 0.8333, 0.5, 0.3514], ["N", 0.0, 0.8333, 0.3514], ["N", 1.0, 0.3333, 0.3514], ["H", 0.3333, 1.0, 0.3304], ["H", 0.1667, 0.1667, 0.3304], ["H", 0.3333, 0.5, 0.3304], ["H", 0.5, 0.8333, 0.3304], ["H", 0.6667, 0.6667, 0.3304], ["H", 0.6667, 0.1667, 0.3304], ["H", 0.8333, 0.5, 0.3304], ["H", 0.0, 0.8333, 0.3304], ["H", 1.0, 0.3333, 0.3304], ["Ga", 0.9955, 0.4979, 0.9993], ["Ga", 0.1724, 0.8477, 0.994], ["Ga", 0.0222, 0.0045, 0.0008], ["Ga", 0.171, 0.3404, 0.9998], ["Ga", 0.3305, 0.6701, 0.0079], ["Ga", 0.3083, 0.1478, 0.9986], ["Ga", 0.4996, 0.5039, 0.0027], ["Ga", 0.659, 0.8344, 0.9933], ["Ga", 0.4986, 0.0078, 0.9979], ["Ga", 0.664, 0.3267, 0.0086], ["Ga", 0.8321, 0.6719, 0.9987], ["Ga", 0.8444, 0.1631, 0.9983], ["N", 0.1608, 0.6675, 0.0126], ["N", 0.3343, 0.9993, 0.0137], ["N", 0.1689, 0.1788, 0.016], ["N", 0.3361, 0.5056, 0.0155], ["N", 0.4993, 0.8405, 0.0126], ["N", 0.492, 0.3253, 0.0115], ["N", 0.6664, 0.672, 0.0124], ["N", 0.8394, 0.9935, 0.0108], ["N", 0.6741, 0.1635, 0.0129], ["N", 0.8282, 0.5007, 0.0133], ["N", 0.001, 0.8266, 0.0133], ["N", 0.0008, 0.3348, 0.013], ["Ga", 0.1636, 0.6678, 0.0533], ["Ga", 0.3325, 0.9986, 0.0531], ["Ga", 0.1666, 0.1681, 0.0546], ["Ga", 0.3326, 0.4989, 0.055], ["Ga", 0.5027, 0.8364, 0.0533], ["Ga", 0.4956, 0.3311, 0.0537], ["Ga", 0.6684, 0.6699, 0.0526], ["Ga", 0.8344, 0.9979, 0.0517], ["Ga", 0.6678, 0.1629, 0.0539], ["Ga", 0.8352, 0.5032, 0.054], ["Ga", 0.001, 0.8324, 0.053], ["Ga", 0.0001, 0.3329, 0.0529], ["N", 0.0, 0.5, 0.0668], ["N", 0.1667, 0.8333, 0.0668], ["N", 0.0, 0.0, 0.0668], ["N", 0.1667, 0.3333, 0.0668], ["N", 0.3333, 0.6667, 0.0668], ["N", 0.3333, 0.1667, 0.0668], ["N", 0.5, 0.5, 0.0668], ["N", 0.6667, 0.8333, 0.0668], ["N", 0.5, 0.0, 0.0668], ["N", 0.6667, 0.3333, 0.0668], ["N", 0.8333, 0.6667, 0.0668], ["N", 0.8333, 0.1667, 0.0668], ["Ga", 0.0, 0.5, 0.1072], ["Ga", 0.1667, 0.8333, 0.1072], ["Ga", 0.0, 0.0, 0.1072], ["Ga", 0.1667, 0.3333, 0.1072], ["Ga", 0.3333, 0.6667, 0.1072], ["Ga", 0.3333, 0.1667, 0.1072], ["Ga", 0.5, 0.5, 0.1072], ["Ga", 0.6667, 0.8333, 0.1072], ["Ga", 0.5, 0.0, 0.1072], ["Ga", 0.6667, 0.3333, 0.1072], ["Ga", 0.8333, 0.6667, 0.1072], ["Ga", 0.8333, 0.1667, 0.1072], ["N", 0.1667, 0.6667, 0.1204], ["N", 0.3333, 1.0, 0.1204], ["N", 0.1667, 0.1667, 0.1204], ["N", 0.3333, 0.5, 0.1204], ["N", 0.5, 0.8333, 0.1204], ["N", 0.5, 0.3333, 0.1204], ["N", 0.6667, 0.6667, 0.1204], ["N", 0.8333, 1.0, 0.1204], ["N", 0.6667, 0.1667, 0.1204], ["N", 0.8333, 0.5, 0.1204], ["N", 0.0, 0.8333, 0.1204], ["N", 1.0, 0.3333, 0.1204], ["Ga", 0.1667, 0.6667, 0.1608], ["Ga", 0.3333, 1.0, 0.1608], ["Ga", 0.1667, 0.1667, 0.1608], ["Ga", 0.3333, 0.5, 0.1608], ["Ga", 0.5, 0.8333, 0.1608], ["Ga", 0.5, 0.3333, 0.1608], ["Ga", 0.6667, 0.6667, 0.1608], ["Ga", 0.8333, 1.0, 0.1608], ["Ga", 0.6667, 0.1667, 0.1608], ["Ga", 0.8333, 0.5, 0.1608], ["Ga", 0.0, 0.8333, 0.1608], ["Ga", 1.0, 0.3333, 0.1608], ["N", 0.0, 0.5, 0.174], ["N", 0.1667, 0.8333, 0.174], ["N", 0.0, 0.0, 0.174], ["N", 0.1667, 0.3333, 0.174], ["N", 0.3333, 0.6667, 0.174], ["N", 0.3333, 0.1667, 0.174], ["N", 0.5, 0.5, 0.174], ["N", 0.6667, 0.8333, 0.174], ["N", 0.5, 0.0, 0.174], ["N", 0.6667, 0.3333, 0.174], ["N", 0.8333, 0.6667, 0.174], ["N", 0.8333, 0.1667, 0.174], ["Ga", 0.0, 0.5, 0.2144], ["Ga", 0.1667, 0.8333, 0.2144], ["Ga", 0.0, 0.0, 0.2144], ["Ga", 0.1667, 0.3333, 0.2144], ["Ga", 0.3333, 0.6667, 0.2144], ["Ga", 0.3333, 0.1667, 0.2144], ["Ga", 0.5, 0.5, 0.2144], ["Ga", 0.6667, 0.8333, 0.2144], ["Ga", 0.5, 0.0, 0.2144], ["Ga", 0.6667, 0.3333, 0.2144], ["Ga", 0.8333, 0.6667, 0.2144], ["Ga", 0.8333, 0.1667, 0.2144], ["N", 0.1667, 0.6667, 0.2276], ["N", 0.3333, 1.0, 0.2276], ["N", 0.1667, 0.1667, 0.2276], ["N", 0.3333, 0.5, 0.2276], ["N", 0.5, 0.8333, 0.2276], ["N", 0.5, 0.3333, 0.2276], ["N", 0.6667, 0.6667, 0.2276], ["N", 0.8333, 1.0, 0.2276], ["N", 0.6667, 0.1667, 0.2276], ["N", 0.8333, 0.5, 0.2276], ["N", 0.0, 0.8333, 0.2276], ["N", 1.0, 0.3333, 0.2276], ["H", 0.3333, 1.0, 0.2487], ["H", 0.1667, 0.1667, 0.2487], ["H", 0.3333, 0.5, 0.2487], ["H", 0.5, 0.8333, 0.2487], ["H", 0.6667, 0.6667, 0.2487], ["H", 0.6667, 0.1667, 0.2487], ["H", 0.8333, 0.5, 0.2487], ["H", 0.0, 0.8333, 0.2487], ["H", 1.0, 0.3333, 0.2487], ["O", 0.659, 0.0724, 0.6685], ["La", 0.3899, 0.9278, 0.656], ["La", 0.9253, 0.9511, 0.9364], ["La", 0.3755, 0.5374, 0.6401], ["O", 0.988, 0.6603, 0.7967], ["La", 0.7032, 0.9324, 0.6373], ["O", 0.2975, 0.9516, 0.8335], ["O", 0.9994, 0.2997, 0.7893], ["O", 0.7742, 0.6342, 0.6153], ["O", 0.8149, 0.755, 0.8275], ["Si", 0.8597, 0.917, 0.8174], ["O", 0.5343, 0.9456, 0.7959], ["N", 0.2982, 0.3257, 0.608], ["O", 0.8056, 0.524, 0.6611], ["La", 0.7373, 0.4976, 0.8109], ["O", 0.4539, 0.1997, 0.8747], ["O", 0.99, 0.1251, 0.7279], ["N", 0.1914, 0.2042, 0.6774], ["La", 0.5828, 0.7797, 0.7747], ["La", 0.3643, 0.0407, 0.7499], ["O", 0.1341, 0.5603, 0.7289], ["O", 0.8962, 0.5508, 0.8544], ["O", 0.8098, 0.9039, 0.8955], ["O", 0.8448, 0.4682, 0.7564], ["La", 0.0654, 0.9717, 0.7054], ["O", 0.0509, 0.1567, 0.9136], ["La", 0.7549, 0.1463, 0.7979], ["La", 0.9011, 0.7545, 0.7642], ["O", 0.0819, 0.8852, 0.9134], ["O", 0.2189, 0.7948, 0.9588], ["O", 0.371, 0.5056, 0.9193], ["N", 0.2265, 0.6433, 0.8269], ["La", 0.1062, 0.5365, 0.78], ["O", 0.5407, 0.4407, 0.8394], ["O", 0.7032, 0.1907, 0.7457], ["O", 0.3914, 0.9446, 0.7107], ["La", 0.3045, 0.0292, 0.9307], ["La", 0.1289, 0.3366, 0.7082], ["O", 0.9009, 0.2753, 0.8789], ["N", 0.2039, 0.348, 0.8562], ["Si", 0.3516, 0.4074, 0.9465], ["La", 0.3524, 0.4873, 0.8216], ["O", 0.5775, 0.2975, 0.7735], ["La", 0.7141, 0.3359, 0.8756], ["La", 0.0809, 0.1306, 0.7756], ["O", 0.1034, 0.7788, 0.6791], ["N", 0.8731, 0.1557, 0.6205], ["La", 0.8205, 0.3046, 0.6453], ["La", 0.6917, 0.7034, 0.8715], ["La", 0.4487, 0.4196, 0.7555], ["La", 0.672, 0.6869, 0.696], ["La", 0.6575, 0.4353, 0.9436], ["Si", 0.693, 0.3337, 0.7483], ["La", 0.4225, 0.1851, 0.826], ["La", 0.0888, 0.1596, 0.6343], ["La", 0.6539, 0.0516, 0.9322], ["O", 0.8642, 0.1506, 0.9606], ["La", 0.0693, 0.7839, 0.8355], ["N", 0.1205, 0.9472, 0.7524], ["La", 0.3667, 0.7165, 0.7142], ["N", 0.5585, 0.5112, 0.6547], ["O", 0.4207, 0.7436, 0.6665], ["O", 0.6508, 0.3588, 0.6201], ["O", 0.0284, 0.0034, 0.8256], ["O", 0.7775, 0.9809, 0.8354], ["O", 0.6571, 0.506, 0.9003], ["O", 0.2242, 0.8589, 0.6181], ["N", 0.503, 0.6827, 0.6049], ["O", 0.4952, 0.501, 0.9648], ["O", 0.6719, 0.2589, 0.8268], ["La", 0.4338, 0.8464, 0.8405], ["O", 0.6356, 0.3781, 0.7209], ["O", 0.7325, 0.3018, 0.9227], ["O", 0.5313, 0.9865, 0.6175], ["N", 0.839, 0.9348, 0.7833], ["O", 0.3279, 0.2068, 0.73], ["O", 0.8127, 0.911, 0.6784], ["O", 0.9843, 0.9413, 0.6171], ["O", 0.964, 0.4827, 0.9623], ["O", 0.8359, 0.6723, 0.9601], ["O", 0.9541, 0.354, 0.6857], ["La", 0.4306, 0.3059, 0.6872], ["O", 0.874, 0.7257, 0.717], ["La", 0.0177, 0.6703, 0.9318], ["La", 0.372, 0.7127, 0.9345], ["N", 0.2058, 0.3769, 0.9624], ["O", 0.4923, 0.6752, 0.8545], ["O", 0.3479, 0.566, 0.771], ["O", 0.1392, 0.5768, 0.9097], ["La", 0.0949, 0.4915, 0.864], ["La", 0.9825, 0.1226, 0.8684], ["La", 0.0074, 0.7331, 0.6364], ["O", 0.4993, 0.0767, 0.9626], ["O", 0.3856, 0.2869, 0.9339], ["O", 0.3153, 0.2766, 0.7934], ["N", 0.1579, 0.0195, 0.9714], ["La", 0.7444, 0.0503, 0.7111], ["O", 0.6449, 0.5985, 0.7776], ["Si", 0.6869, 0.5047, 0.6373], ["O", 0.4391, 0.9021, 0.9088], ["La", 0.3903, 0.3653, 0.8845], ["La", 0.9476, 0.5595, 0.7052], ["La", 0.0161, 0.3376, 0.9321], ["N", 0.6186, 0.8518, 0.9565], ["N", 0.6034, 0.8123, 0.7273], ["O", 0.3973, 0.4876, 0.7067], ["O", 0.9955, 0.5143, 0.619]]}, "definitions": "The barrier for holes is the channel's valence edge less the insulator's, and that for electrons is the insulator's conduction edge less the channel's. By our own rule, the glass's valence edge passes over one filled level for every 20 anions, which in oxides usually puts it 0.2 to 0.7 eV under the highest, and with nitrogen can put it further. Its conduction edge passes over up to as many empty levels that are spread over fewer than ten atoms.", "run_times": ["r²SCAN and HSE06 on the channel's crystal (4 atoms): 11 s on 16 vCPUs (Intel Xeon).", "melt, quench and vibrations of the glass with PET-MAD, 6 runs (94 atoms): 1,555 to 1,747 s each on 4 vCPUs (AMD EPYC).", "r²SCAN relaxation of the glass in the DFT code, 6 runs (94 atoms): 402 to 794 s each on 16 vCPUs (Intel Xeon).", "levels of the glass in the DFT code, once with HSE06 and twice with dielectric-dependent PBE0, 6 runs (94 atoms): 447 to 612 s each on 16 vCPUs (Intel Xeon).", "melt and quench of the insulator on the channel with PET-MAD, 10 runs (275 atoms): 1,205 to 2,449 s each on 16 vCPUs (AMD EPYC).", "r²SCAN relaxation of the stack in the DFT code, 10 runs (365 atoms): 648 to 1,659 s each on 16 vCPUs (Intel Xeon)."]}